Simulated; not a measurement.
{"property": "XPS core-level shifts at a defect", "host": "α-Al₂O₃", "formula": "Al2O3", "space_group": "R-3c", "defect": "an interstitial Ir", "symbol": "Ir_i(-1)", "charge": -1, "series": ["Core-level shifts of Ir in α-Al₂O₃", "Core-level shifts of the host's atoms around an interstitial guest in α-Al₂O₃"], "method": "Every value is calculated by DFT, and not measured, in the plane-wave PAW program VASP 6.6.1. The cell has 190 sites, on a lattice from r²SCAN in our DFT code, with one mean-value k-point, a cutoff of 410 eV and the PAW files Al_GW, Ir and O. The start is the lowest state of this charge in an earlier search of many sites, shapes and spins, in r²SCAN and HSE06. Its relaxation is in the meta-GGA r²SCAN, as a closed shell. That state's bonds, charges and core levels are used to choose at most three atoms, within 5.5 Å of the defect. On that structure, r²SCAN, the screened hybrid HSE06 and the GGA PBEsol give each one's binding energy as the difference of two total energies (ΔSCF), without and with a whole core hole. Its electron leaves the cell, the valence electrons relax, and the atoms and the other core electrons are held. The hole has no spin, and there is no spin–orbit coupling. Such an energy holds a constant of the PAW file, so only its shift is given, from a reference in the same supercell. Our own code aligns each cell with the perfect one by its far atoms' core levels, and takes out the potential of a charged defect's images, as Kumagai and Oba's point charges (Phys. Rev. B 89, 195205) in the crystal's calculated static permittivity. Bader charges are from critic2, with the smooth valence density summed in the whole density's basins, so they can differ from all-electron ones. The warm-ups start from neutral atoms' density, which in a charged cell draws a harmless warning from VASP's mixer (BRMIX).", "definitions": "A positive shift is to a higher binding energy. It's that between two peaks of one sample, with one Fermi level, in the limit of few defects. A defect that moves the Fermi level also moves all the peaks together, which isn't counted. A charged defect's own potential is counted, with no screening by free carriers or by a nearby defect of the other sign. The initial-state part is from the Kohn–Sham core level in the ground state, and the screening part is the rest, which is negative where the electrons screen the hole better than at the reference. The final state is the one that an SCF with a closed shell reached, and there are no satellites, widths or intensities. Few atoms lie beside a dilute defect, so a shift doesn't show that its peak could be seen. A small v is a vacancy.", "lab_check": "This method missed its lab check, whose mark was a mean miss of 25%. On 36 shifts of a host's atom with one or two known bonds changed, r²SCAN's mean miss was 0.63 eV, or 56% of the measured shifts' mean size (59% in HSE06 and 52% in PBEsol). Of the 34 that were measured at 0.3 eV or more, it gave 33 the right sign and 1 almost no shift, but it gave the smaller shift of Si–H in silicon the wrong sign. All are lines of O, C, Si, Ge or As, so no metal's line was checked, and none was measured at a lone defect in a bulk crystal. They are of the same bond at a surface, at an interface or in a film, where its strain, screening and charge differ. Our shift was too large in 13 of the 14 where our defect was charged (mostly O–H), and too small in 15 of the 22 where it was neutral. On 6 shifts between two forms of a guest, mostly in heavily doped or implanted samples, r²SCAN's mean miss was 2.55 eV (89%), with every sign right. Most of that miss is from two shifts in SiO₂ between forms of opposite charge, which it made about 2.5 times too large.", "known_error": "In our tests in r²SCAN, a cell about twice as large moved 35 shifts at 16 charged defects by a mean 0.02 eV (1.5% of their mean size) and at most 0.08, and 12 shifts at 6 neutral ones by a mean 0.04 eV (6%) and at most 0.15, at a deep defect in silicon. A cutoff of 600 eV with harder PAW files for the light elements moved 20 shifts by a mean 0.01 eV (0.7%). Like atoms' core levels in the perfect cells differ by up to 0.04 eV, and mostly by under 0.01, so a shift of under 0.1 eV means little. Searching 47 defects again, with three times the random moves, found a state that was over 0.1 eV lower at 5 of their 154 stable charges (3%), all in oxides.", "notes": ["Ir's PAW file holds its 5s and 5p shells frozen. It wasn't tested, but in our tests on gas molecules such files made W's and Pt's 4f shifts 31 and 4% larger than all-electron ΔSCF's in PySCF.", "In our tests on a few gas molecules, the frozen core of this PAW file for Al put two Al 2p shifts a mean 0.15 eV (12%) off all-electron ΔSCF's in PySCF."], "lines": [{"line": "Ir 4f", "atom": "Ir2", "which": "the defect's own Ir", "neighbours_in_r²SCAN": "3 O at 1.99 to 2.41 Å and 3 Al at 2.20 to 2.29 Å", "Bader_charge_in_r²SCAN_e": -1.04, "against": "the line of Ir_Al(0) in the same crystal", "shift_eV": {"r²SCAN": -3.86, "HSE06": -4.36, "PBEsol": -3.56}, "agreement_between_methods": "The three methods agree on the sign. They span 0.80 eV, or 20% of their mean size.", "parts_in_r²SCAN_eV": {"initial_state": -3.59, "screening": -0.27}, "alignment_and_images_included_in_r²SCAN_eV": -0.21, "reference_sites_in_r²SCAN": [{"neighbours": "6 O at 2.04 Å and 1 Al at 2.63 Å", "Bader_charge_e": 1.28}], "shift_in_r²SCAN_in_a_cell_of_380_sites_eV": -3.88}, {"line": "O 1s", "atom": "O1", "which": "part of the defect itself, on no site of O's own or sharing one", "neighbours_in_r²SCAN": "3 Al at 1.82 to 2.01 Å, 1 Ir at 1.99 Å and 2 O at 2.17 to 2.32 Å", "Bader_charge_in_r²SCAN_e": -1.44, "against": "the line of O in the perfect crystal", "shift_eV": {"r²SCAN": -1.6, "HSE06": -1.55, "PBEsol": -1.44}, "agreement_between_methods": "The three methods agree on the sign. They span 0.16 eV, or 10% of their mean size.", "parts_in_r²SCAN_eV": {"initial_state": -1.09, "screening": -0.51}, "alignment_and_images_included_in_r²SCAN_eV": -0.18, "reference_sites_in_r²SCAN": [{"neighbours": "4 Al at 1.86 to 1.97 Å", "Bader_charge_e": -1.67}], "shift_in_r²SCAN_in_a_cell_of_380_sites_eV": -1.63}, {"line": "Al 2p", "atom": "Al8", "which": "the Al whose bonds the defect changes most, or one of several such, which is on or near a site of its own, 2.2 Å from the nearest part of the defect", "neighbours_in_r²SCAN": "5 O at 1.75 to 2.25 Å and 1 Ir at 2.20 Å", "Bader_charge_in_r²SCAN_e": 2.43, "against": "the line of Al in the perfect crystal", "shift_eV": {"r²SCAN": -1.39, "HSE06": -1.36, "PBEsol": -1.29}, "agreement_between_methods": "The three methods agree on the sign. They span 0.10 eV, or 7% of their mean size.", "parts_in_r²SCAN_eV": {"initial_state": -0.98, "screening": -0.41}, "alignment_and_images_included_in_r²SCAN_eV": -0.17, "reference_sites_in_r²SCAN": [{"neighbours": "6 O at 1.86 to 1.97 Å", "Bader_charge_e": 2.51}], "shift_in_r²SCAN_in_a_cell_of_380_sites_eV": -1.42}], "structure_in_r²SCAN": {"shape": "One O lies between the sites, with 3 Al at 1.82 to 2.01 Å, 1 Ir at 1.99 Å and 2 O at 2.17 to 2.32 Å. One Ir lies 0.91 Å from a 4-fold site of O, with 3 O at 1.99 to 2.41 Å and 3 Al at 2.20 to 2.29 Å. Those two atoms are 1.99 Å apart.", "largest_force_eV_per_Å": 0.03, "triplet_above_the_closed_shell_at_this_structure_and_k_point_eV": 3.38, "nearest_and_most_shifted_atoms": {"columns": "atom, x, y and z (Å from the defect's middle), Bader charge (e), and initial-state shift (eV; Al 2p, Ir 4f and O 1s) from its own site in the perfect crystal, or for one of the defect's own atoms from its reference", "rows": ["O1 -0.072 -0.627 -0.769 -1.44 -1.09", "Ir2 0.073 0.627 0.770 -1.04 -3.59", "Al3 -0.687 -1.529 0.693 +2.44 -0.89", "Al4 -0.484 -1.112 -2.621 +2.52 +0.12", "Al5 1.734 0.169 -1.164 +2.50 -0.14", "O6 1.025 1.688 2.310 -1.57 +0.16", "O7 1.295 -1.439 -2.244 -1.66 -0.88", "Al8 1.999 -0.163 1.486 +2.43 -0.98", "Al9 -0.683 1.711 -1.024 +2.45 -0.80", "O10 -1.487 0.427 -2.273 -1.67 -0.58", "O11 -1.500 0.046 2.508 -1.61 -0.84", "O12 0.236 -2.923 0.078 -1.67 -0.24", "O13 -2.370 -1.174 0.093 -1.68 -0.29", "O14 -2.308 1.440 0.012 -1.66 -0.24", "O15 0.172 3.147 0.000 -1.67 -0.41", "Al16 -0.637 1.535 3.184 +2.50 -0.40", "O17 0.985 -1.347 2.400 -1.65 -0.83", "O18 2.681 1.433 0.052 -1.67 -0.92"]}, "references": {"Ir_Al(0)": "One Ir lies on a 6-fold site of Al, with 6 O at 2.04 Å and 1 Al at 2.63 Å."}, "primitive_cell_Å": ["-4.7596 0.0000 0.0000", "2.3798 -4.1219 0.0000", "-2.3798 1.3740 4.3321"], "supercell_matrix": [[-2, -3, -1], [0, 2, -1], [3, 0, -1]], "nearest_image_Å": 12.7}, "run_times": ["r²SCAN relaxation in VASP, with core levels and a triplet's single point, 2 runs (190 to 191 atoms): 767 to 1,089 s each on 16 vCPUs (AMD EPYC).", "r²SCAN relaxation of the perfect cell in VASP, with core levels and Bader charges (190 atoms): 284 s on 16 vCPUs (AMD EPYC).", "r²SCAN single point in VASP, and its Bader charges in critic2, 3 runs (190 to 191 atoms): 197 to 226 s each on 16 vCPUs (AMD EPYC, Intel Xeon).", "r²SCAN single points without a core hole and with each, in VASP, from a semilocal warm-up, 4 runs (190 to 191 atoms): 305 to 612 s each on 16 vCPUs (AMD EPYC).", "HSE06 single point without a core hole, in VASP, from a semilocal warm-up, 3 runs (190 to 191 atoms): 979 to 1,307 s each on 16 vCPUs (AMD EPYC).", "HSE06 single point with a core hole, in VASP, from a semilocal warm-up, 6 runs (190 to 191 atoms): 937 to 1,638 s each on 16 vCPUs (AMD EPYC, Intel Xeon).", "PBEsol single points without a core hole and with each, in VASP, from a semilocal warm-up, 4 runs (190 to 191 atoms): 177 to 300 s each on 16 vCPUs (AMD EPYC).", "PBEsol single point without a core hole, in VASP, from a semilocal warm-up (190 atoms): 63 s on 16 vCPUs (Intel Xeon).", "r²SCAN relaxation in VASP, with core levels and a triplet's single point, 2 runs (380 to 381 atoms): 3,180 to 3,601 s each on 32 vCPUs (AMD EPYC, Intel Xeon).", "r²SCAN relaxation of the perfect cell in VASP, with core levels (380 atoms): 366 s on 32 vCPUs (Intel Xeon).", "r²SCAN single points without a core hole and with each, in VASP, from a semilocal warm-up, 4 runs (380 to 381 atoms): 511 to 2,255 s each on 32 vCPUs (AMD EPYC, Intel Xeon)."]}